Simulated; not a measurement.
{"formula": "KNbS2", "space_group": "P6_3/mmc", "property": "point defect", "of": {"defect": "O on S's site"}, "method": {"name": "r²SCAN supercell at one k-point, searched from several starting structures in PBEsol, corrected for its size, and set against HSE06's band edges", "program": "VASP 6.6.1, with our DFT code for the band edges and the permittivity, and pydefect 0.10.1 for the correction"}, "notes": ["Charges from +2 to −2 were calculated, in a supercell of 72 atoms whose images lie 10.4 Å apart. There, at one mean-value k-point, away from Γ, VASP relaxed 15 defect structures with PBEsol, and then, with r²SCAN, the best at each charge that the defect held. A relaxation stops, often at its first step in the second functional, once it is predicted to gain under 4 meV more in the first or 8 meV in the second, and that gain is counted. One that runs out of steps may have up to 50 meV left. The size correction (after Kumagai and Oba) uses a static permittivity of 7.4 to 13.8 by axis.", "O₂ is taken as no richer than at 1000 K and 1 bar, and all else is at 0 K.", "An electron that might trap itself beside it wasn't sought. Only the nearest neighbours are listed, so longer bonds may be left out."], "caution": "Some of these results are doubtful; see the notes after them.", "values": {"host_band_gap_eV": 1.29, "stable_charges": [0], "transition_levels": [], "formation_energy_with_fermi_level_at_valence_band_top_eV": {"0": 1.16}, "formation_energy_with_fermi_level_in_mid_gap_eV": 1.16, "growth_for_these_energies": {"favours_the_defect": "most", "chemical_potentials_from_elements_at_0_K_eV": {"O": -4.35, "S": -2.36}, "in_equilibrium_with": ["solid K₂S from the Materials Project", "solid KNb₇O₉ from our own calculations", "solid KNbO₃ from the Materials Project"]}}, "structure": {"cell": {"a": 3.463, "c": 15.542}, "sites": [["K", "2a", 0, 0, 0], ["Nb", "2b", 0, 0, 0.25], ["S", "4f", "1/3", "2/3", 0.1512]], "relaxed_in": "r²SCAN", "starting_structure": "a calculated one from the Materials Project"}, "ground_state": {"method": "r²SCAN", "program": "our DFT code", "energy_above_hull_meV_per_atom": 0, "magnetic_order": "none"}, "notes_on_the_results": {"notes": ["Aligned by the mean electrostatic potential, HSE06's valence-band top lies 0.22 eV below r²SCAN's, and its conduction-band bottom 0.08 eV above r²SCAN's, whose gap is 0.98 eV with the supercell's settings. Unless it is said below, a deep level stays put while those edges move, so its depth changes by that edge's shift.", "The defect is neutral at every Fermi level, with no level in the gap.", "At a charge of 0, it has 3 Nb at 2.21 Å and 1 S at 2.79 Å, where S had 3 Nb at 2.52 Å and 1 S at 3.07 Å, and lies 0.4 Å off the site.", "Another form of this crystal is 5 meV per atom lower, so this one may be unstable to a distortion that this supercell can't hold.", "The remaining notes are on the crystal's structure and ground state.", "At its size, the gap in r²SCAN is typically 20 to 40% too narrow, by our tests, and can be under half the real one."], "on_the_method": {"known_error": "This sort of defect wasn't checked systematically, but donors' levels deeper than 0.1 eV were 0.4 eV from measured ones on average, and anion vacancies' 0.6 eV; formation energies were 0.5 eV off for Schottky and Frenkel pairs, nearly all in halides, and a like calculation of neutral oxygen vacancies was 0.8 eV off."}}, "run_times": {"this_property": ["Our DFT code, r²SCAN single point (8 atoms, 98 k-points): 5 s on 4 vCPUs (Intel Xeon).", "Our DFT code, HSE06 single point with band energies (8 atoms, 128 k-points, bands at 5 k-points): 59 s on 16 vCPUs (Intel Xeon).", "Our DFT code, r²SCAN single point with band energies (8 atoms, 162 k-points, bands at 4 k-points): 7 s on 4 vCPUs (Intel Xeon).", "Our DFT code, r²SCAN DFPT Γ-point phonons, permittivity and Born charges with their ground state (8 atoms, 162 k-points, further k-points of its own for the field's response): 16 s on 16 vCPUs (AMD EPYC).", "pydefect, finite-size charge corrections, 12 runs: 2 to 3 s each on 4 vCPUs, summing to 32 s.", "Its runs, timed or not, include those on the perfect crystal, and any on an element, but not those behind its hull of competing phases."]}}